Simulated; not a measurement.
{"formula": "HfTiGe2O8", "space_group": "I-4m2", "property": "electric field gradients and quadrupole couplings", "method": {"name": "r²SCAN", "program": "dft", "known_error": "In our tests on 74 crystals, 83 quadrupole couplings of various elements lay typically 10% from the measured ones, and within 25% four times in five, though small ones can be far off."}, "notes": ["The gradients are for atoms at rest. Vzz is the tensor's principal value of largest size. A coupling is the size of eQVzz/h, for the isotope's tabulated quadrupole moment Q (Stone, IAEA, INDC(NDS)-0833, 2021). A site's number counts its element's sites in the structure's order.", "Spin–orbit coupling is left out, which can move the gradients at and beside Hf. In our tests it moved some heavy elements' by next to nothing, and Bi's in Bi₂Se₃ by over half.", "The remaining notes are on the crystal's structure and ground state.", "In a wide-gap oxide of Ti, V, Nb, Ta, Mo or W, the gap in r²SCAN is typically 0 to 15% below the measured edge of absorption, by our tests."], "values": {"sites": {"Hf": {"Vzz_1e21_V_per_m2": 33.5, "asymmetry": 0.0, "isotope": "177Hf", "quadrupole_coupling_size_MHz": 2727, "highest_NQR_line_MHz": 584}, "Ti": {"Vzz_1e21_V_per_m2": 4.59, "asymmetry": 0.0, "Vzz_axis": "along c", "isotope": "49Ti", "quadrupole_coupling_size_MHz": 27.4, "highest_NQR_line_MHz": 5.87}, "Ge1": {"Vzz_1e21_V_per_m2": -5.6, "asymmetry": 0.0, "isotope": "73Ge", "quadrupole_coupling_size_MHz": 26.5, "highest_NQR_line_MHz": 4.42}, "Ge2": {"Vzz_1e21_V_per_m2": -8.81, "asymmetry": 0.0, "isotope": "73Ge", "quadrupole_coupling_size_MHz": 41.7, "highest_NQR_line_MHz": 6.96}, "O1": {"Vzz_1e21_V_per_m2": 9.01, "asymmetry": 0.51, "isotope": "17O", "quadrupole_coupling_size_MHz": 5.58, "highest_NQR_line_MHz": 1.6}, "O2": {"Vzz_1e21_V_per_m2": 7.66, "asymmetry": 0.78, "isotope": "17O", "quadrupole_coupling_size_MHz": 4.74, "highest_NQR_line_MHz": 1.3}}}, "structure": {"cell": {"a": 6.525, "c": 6.232}, "sites": [["Hf", "2a", 0, 0, 0], ["Ti", "2c", 0, 0.5, 0.25], ["Ge", "2b", 0, 0, 0.5], ["Ge", "2d", 0, 0.5, 0.75], ["O", "8i", 0.1947, 0, 0.693], ["O", "8i", 0.3138, 0, 0.0522]], "relaxed_in": "r²SCAN", "starting_structure": "a calculated one from the Alexandria database"}, "ground_state": {"method": "r²SCAN", "program": "dft", "energy_above_hull_meV_per_atom": 110, "magnetic_order": "none"}, "run_times": {"this_property": ["r²SCAN single point with electric field gradients (12 atoms, 256 k-points): 12 s on 4 vCPUs (AMD EPYC)."]}}